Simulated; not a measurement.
{"formula": "Ga2SeS2", "space_group": "Cc", "property": "effective masses", "method": {"name": "r²SCAN without spin–orbit coupling or phonons, as the bare bands' conductivity masses, averaged over each edge's carriers at 300 K", "program": "The DFT code and BoltzTraP2 26.3.1", "known_error": "In our tests against HSE06 with spin–orbit coupling, r²SCAN's mean masses were 8% off for the electrons of 12 semiconductors and 13% off for the holes of nine, which were mostly too light."}, "notes": ["A carrier's mass is the harmonic mean over directions.", "The distance to the next band is the least at one k-point, among the states within 0.1 eV of the edge.", "The remaining notes are on the crystal's structure and ground state.", "The gap in r²SCAN is typically 20 to 30% too narrow, by our tests."], "values": {"electron_mass_mₑ": 0.27, "electron_masses_by_direction_mₑ": {"at 7° from the normal to the ab plane": 0.21, "along b": 0.29, "at 7° from a": 0.33}, "electron_density_of_states_mass_mₑ": 0.26, "effective_density_of_conduction_states_at_300_K_per_cm3": 3.3e+18, "conduction_bottom_at": "Γ", "distance_to_the_next_conduction_band_eV": 0.44, "hole_mass_mₑ": 1.2, "hole_masses_by_direction_mₑ": {"at 15° from c": 0.52, "at 15° from the normal to the bc plane": 2.5, "along b": 6.6}, "hole_density_of_states_mass_mₑ": 2.1, "effective_density_of_valence_states_at_300_K_per_cm3": 7.8e+19, "valence_top_at": "Γ", "distance_to_the_next_valence_band_eV": 0.24}, "structure": {"cell": {"a": 11.507, "b": 6.464, "c": 7.209, "beta": 120.71}, "sites": [["Ga", "4a", 0, 0.0683, 0], ["Ga", "4a", 0.1542, 0.4038, 0.4856], ["Se", "4a", 0.3587, 0.3903, 0.1086], ["S", "4a", 0.0302, 0.4137, 0.1095], ["S", "4a", 0.1968, 0.0879, 0.6202]], "relaxed_in": "r²SCAN", "starting_structure": "a calculated one from the Open Quantum Materials Database"}, "ground_state": {"method": "r²SCAN", "program": "dft", "energy_above_hull_meV_per_atom": 10, "magnetic_order": "none"}, "notes_on_the_results": {"notes": ["The remaining notes are on the crystal's structure and ground state.", "The crystal lies 10 meV per atom above another structure of this formula, one built by analogy with a form of Ga₂TeS₂, in space group I4_1md."]}, "run_times": {"this_property": ["r²SCAN single point with band energies, 2 runs (10 atoms, 48 k-points): 14 s (bands at 31 k-points) and 23 s (bands at 72 k-points) on 4 vCPUs.", "r²SCAN single point with band energies, 4 runs (10 atoms, 48 k-points): from 11 s (bands at 264 k-points) to 20 s (bands at 320 k-points) on 16 vCPUs (AMD EPYC), summing to 64 s.", "BoltzTraP2, band interpolation and Boltzmann transport (10 atoms, 3 bands, 613 irreducible k-points): 21 s on 4 vCPUs (AMD EPYC).", "Together these used 21 vCPU-minutes."]}}